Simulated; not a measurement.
{"formula": "GeAs2Te4", "space_group": "R-3m", "property": "effective masses", "method": {"name": "r²SCAN+rVV10 without spin–orbit coupling or phonons, as the bare bands' conductivity masses, averaged over each edge's carriers at 300 K", "program": "The DFT code and BoltzTraP2 26.3.1", "known_error": "Our tests don't cover masses that fail their checks, or that are from a gap under 0.1 eV."}, "notes": ["The remaining notes are on the crystal's structure and ground state.", "The ground state's two gaps alone don't show whether spin–orbit coupling has inverted the bands.", "With spin–orbit coupling a gap in r²SCAN+rVV10 is usually too narrow, unless the bands are inverted, so it needn't be nearer the real one than the gap without."], "caution": "Some of these results are doubtful; see the notes after them.", "structure": {"cell": {"a": 4.094, "c": 39.771}, "sites": [["Ge", "3a", 0, 0, 0], ["As", "6c", 0, 0, 0.4237], ["Te", "6c", 0, 0, 0.1295], ["Te", "6c", 0, 0, 0.2896]], "relaxed_in": "r²SCAN+rVV10", "starting_structure": "a calculated one from the Materials Project"}, "values": {"electron_mass_mₑ": null, "hole_mass_mₑ": null}, "ground_state": {"method": "r²SCAN+rVV10", "program": "dft", "energy_above_hull_meV_per_atom": 22, "magnetic_order": "none"}, "notes_on_the_results": {"notes": ["Carrier masses, by BoltzTraP2 on the DFT code's bands in r²SCAN+rVV10 without spin–orbit coupling, whose gap is 0.25 eV. They are averaged over the carriers in all of a band edge's valleys at 300 K, with one relaxation time. Below, k is in the reciprocal axes of the conventional cell. The figures in these notes are only a guide, and aren't given as values.", "Electrons, whose edge lies at a point near k = (0.08, 0.08, 1.5): 0.059 mₑ in the ab plane and 0.16 along c, with a harmonic mean of 0.075. Their band comes within 0.02 eV of that edge at a point near k = (0, 0.06, 0.33). Their density-of-states mass, with all bands and valleys, is 0.28 mₑ. At the edge's own wavevector, the next band lies 0.64 eV higher. Among the states within 0.1 eV of the edge, that vertical distance falls to zero.", "Holes, whose edge lies at a point near k = (0.16, 0, 0.8): 0.19 mₑ in the ab plane and 0.12 along c, with a harmonic mean of 0.16. Their density-of-states mass, with all bands and valleys, is 0.53 mₑ. At the edge's own wavevector, the next band lies 0.53 eV lower. Among the states within 0.1 eV of the edge, that vertical distance falls to about 0.35 eV.", "These masses aren't settled, since they fail our usual checks: an interpolated band edge lies 75 meV from the calculated one.", "The remaining notes are on the crystal's structure and ground state.", "In r²SCAN+rVV10, a gap as narrow as this crystal's is often half the real one, or less."]}, "run_times": {"this_property": ["r²SCAN+rVV10 single point with band energies, 2 runs (7 atoms, 128 k-points): 10 s (bands at 2 k-points) and 11 s (bands at 42 k-points) on 4 vCPUs (AMD EPYC).", "r²SCAN+rVV10 single point with band energies, 5 runs (7 atoms, 128 k-points): from 11 s (bands at 245 k-points) to 23 s (bands at 320 k-points) on 16 vCPUs (AMD EPYC), summing to 82 s.", "BoltzTraP2, band interpolation and Boltzmann transport (7 atoms, 5 bands, 762 irreducible k-points): 33 s on 4 vCPUs (AMD EPYC).", "Together these used 25 vCPU-minutes."]}}